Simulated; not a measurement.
{"formula": "La3Ir2Ga9", "space_group": "Immm", "property": "optical response and colour of a metal", "method": {"name": "r²SCAN", "program": "dft", "known_error": "In our tests on 21 metals, its reflectance near 633 nm missed the measured one by 4 percentage points in the median, but by 19 to 28 in copper, TiN and AuAl₂, and in an earlier test by 38 in VN."}, "notes": ["The spectrum is that of independent particles, without local fields or spin–orbit coupling. The free electrons' damping isn't calculated, but taken as 0.1 eV. The transitions between bands are smeared by 0.1 eV, and their lifetimes, which would smooth peaks and dips, are left out.", "A reflectance is a flat surface's at normal incidence, and the colour is that of its mirror reflection in daylight. They and ε are means over polarisations. The film is free-standing and has that mean ε, and the sunlight is AM1.5G. The sphere is far smaller than the wavelength, and a value for a range is a mean over photon energy.", "r²SCAN misplaces the f levels of La, so the transitions from or to them are unreliable.", "The lowest plasmon is taken as the first energy at which ε₁ rises through zero with an ε₂ under 2, or under 5 if that zero is sharp. The strongest peak of energy loss can lie far higher. Over 8 eV ε₁ often grazes zero, so the plasmon can be many eV wide, and another zero could have counted. Its energy hasn't been tested against measurement."], "caution": "The crystal's structure or ground state is in some doubt; see the notes after the results.", "structure": {"cell": {"a": 4.339, "b": 9.845, "c": 12.707}, "sites": [["La", "2a", 0, 0, 0], ["La", "4i", 0, 0, 0.3135], ["Ir", "4h", 0, 0.2118, 0.5], ["Ga", "2d", 0.5, 0, 0.5], ["Ga", "8l", 0, 0.28, 0.1268], ["Ga", "8l", 0, 0.3644, 0.3369]], "relaxed_in": "r²SCAN", "starting_structure": "a guess, made by putting other elements into a known structure and scaling its cell"}, "values": {"unscreened_plasma_energy_of_free_electrons_eV": 2.64, "least_unscreened_plasma_energy_over_polarisations_eV": 2.1, "polarisation_of_plasmon_and_onset": "along a", "lowest_plasmon_eV": 14.13, "interband_onset_eV": null, "reflectance_percent": {"450 nm": 53, "550 nm": 56, "633 nm": 57, "650 nm": 58}, "permittivity_at_633_nm": {"ε1": 1.2, "ε2": 24}, "interband_ε2": {"0.5 eV": 65, "0.75 eV": 44, "1 eV": 35, "1.25 eV": 33, "1.5 eV": 31, "2 eV": 24, "3 eV": 15, "5 eV": 11}, "colour_CIELAB": {"L*": 79, "a*": 0, "b*": 3, "C*": 3}, "sunlight_absorbed_by_an_opaque_piece_percent": 42, "daylight_through_a_10_nm_film_percent": 20, "width_of_hyperbolic_range_eV": 0.0, "absorption_of_a_small_sphere_in_water_um2_per_um3": {"400 to 700 nm": 13, "700 to 1350 nm": 4.0}, "mean_interband_ε2_from_800_to_2500_nm": 40}, "ground_state": {"method": "r²SCAN", "program": "dft", "energy_above_hull_meV_per_atom": 100, "magnetic_order": "none"}, "notes_on_the_results": {"notes": ["The free electrons' plasma energy is 2.64 eV (3.2 along a, 2.5 along b and 2.1 along c). The plasmon is given for light polarised along a, where the crystal conducts best. That polarisation's ε₁ first rises through zero at 0.62 eV, but with an ε₂ of 48 that is too damped to count as a plasmon. The lowest zero that is sharp, or has little loss, is the plasmon at 14.13 eV.", "For light polarised along a, the ε₂ of the transitions between bands is already over 1 at 0.3 eV, the lowest energy that is looked at, so no onset is given. A clear window, in which it stays under 1 just above the plasmon, is looked for only where the plasmon lies under 5 eV.", "At 633 nm, by axis, ε is 4.4 + 27i along a, −4.1 + 20i along b and 3.4 + 26i along c. Depending on the polarisation, it reflects 56% along a, 58% along b and 56% along c, a contrast of 2 points.", "The absorption of a small sphere of it in water has no strong, clear peak between 0.5 and 5 eV, but rises to 49 μm² per μm³ by 5 eV. The sphere's plasmon needs ε₁ near −3.5 and a small ε₂.", "From 2.81 eV to 3.87 eV, ε₁ is negative for one polarisation and positive for another, and that is the widest of several such stretches. But to count as hyperbolic it has to be larger in size than ε₂ in both, and no such range is 0.05 eV wide. Within that stretch it comes nearest at 3.28 eV, where ε is −0.33 + 13i along a, 1.9 + 13i along b and −4.4 + 16i along c.", "The remaining notes are on the crystal's structure and ground state.", "Started from a learned potential's guess instead, DFT relaxes the crystal into another form, with space group Immm and 19.73 Å³ per atom, which is 6 meV per atom lower, and which the energy above the hull doesn't count."]}, "run_times": {"this_property": ["r²SCAN single point with independent-particle optics (14 atoms, 288 k-points, 144-point k-mesh for the optics, 218 bands, k·p interpolation between the k-points): 54 s on 16 vCPUs (Intel Xeon)."]}}